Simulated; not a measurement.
{"fragment": "Co(CO)4", "formula": "CoC4O4", "covered_by": "N(CH3)2*, 3 in the cell, or 2.7 a nm²", "face": "CoSi₂(111)", "about": "Part of a network of reactions for the thermal atomic layer deposition of CoSi2 on itself. The slab was cut from the crystal at rev-vdW-DF2's lattice (a = 5.349 Å), and is 10.7 Å thick, with its lowest 50% of atoms held and Si outermost. In rev-vdW-DF2 it had the lowest surface energy of 18 endings of 9 low-index faces that aren't polar, each in its smallest cell, at chemical potentials midway between those of the film's equilibria with its two neighbouring solids. In rev-vdW-DF2's tests of this slab with Cl, CO and an adatom, a finer k-mesh than the energies' moved an energy of adsorption by up to 0.02 eV (1.6%), a wider cell (where the site was the same) by 0.01 eV (1.2%), and more held layers by 0.09 eV (7.5%), where the percentages are of those energies' mean size.", "method": "Plane-wave PAW DFT in our DFT code. rev-vdW-DF2 made the structures and vibrations, from starts that learned potentials proposed, and r²SCAN+rVV10, optB88-vdW and RPBE are single points on those structures. optB88-vdW is close kin to rev-vdW-DF2, so their agreement shows little. RPBE has no dispersion, so it binds large fragments too weakly, to the slab and to each other. A star marks what is adsorbed. Energies are electronic, with no zero-point energy unless they say so. PET-MAD ran with D3 dispersion. The slab is Co36Si72, with its lowest 54 atoms held, in a cell of 1.12 nm² by 30 Å, with a dipole correction. Its k-mesh is 2×2 shifted for structures and 3×3 shifted for energies, which are extrapolated from a Gaussian smearing of 0.2 eV. Each energy had a search for lower electronic states. rev-vdW-DF2's also tested for a magnet, and the other methods have spin only where it found one. In a bond or a structure the slab's atoms are marked (s) and the layer's (l), and z is from the slab's highest atom under the layer alone. Atoms count as bonded within 1.22 times the sum of their covalent radii plus 0.1 Å, and hollows of different stacking aren't told apart. Wavenumbers are with the slab held still, so by the reduced mass the stretch of a bond to one of its atoms is too low, by up to about half where that atom is much the lighter. The layer is held still too, so the stretch of a heavy atom's bond to one of its light atoms can be several times too low. The layer's copies are spectators, and whatever the equation names is added to them. Every structure has that same count, which stay whole on the slab but are arranged anew, and its energy is taken against the layer alone, as its own search arranged it, which needn't be the lowest way. What is added can squeeze the spectators into the rest of a small cell, which can cost more than on a wide face at this coverage. Only a metal atom that is added, bare or in a complex, may bond to spectators, and not if one of its ligands is their like. Any other bond to one counts as another species, and so as another step. Whether such a layer would form, or last at a process's temperature, isn't tested here.", "the_layer_alone_in_rev-vdW-DF2": {"copies_by_their_bonds": {"N to 1 Co and 1 Si": 3}}, "known_errors": ["Against 9 binding energies of H, O and small molecules on Ru, Rh and Ir, derived from measurements, the mean absolute error was 0.33 eV (29% of the mean size) in rev-vdW-DF2, 0.49 (43%) in r²SCAN+rVV10, 0.33 (29%) in optB88-vdW and 0.29 (25%) in RPBE. In rev-vdW-DF2, all of them were too strong. RPBE's error is mostly that of NH₃ and two alkanes, which it binds too weakly or not at all. In rev-vdW-DF2, 7 differences between them of over 0.2 eV (0.61 on average) were 25% off, and 100% had the right sign. So rev-vdW-DF2 missed our pass mark (0.2 eV and 25%, with differences under 50% off and 85% right in sign). Trends between faces are barely tested. No measured case had a halogen, a precursor or a large ligand, or was on Mo or a compound.", "In all 26 whole reactions that were checked against tabulated enthalpies (of metal halides, carbonyls and RuO₄), all four methods put the way from the gaseous precursor to the film too far uphill, by a mean 1.6 to 1.9 eV a molecule (47% to 57% of the mean size). Their spread doesn't show this error, and how it's shared among the steps is unknown.", "That check is of clean faces. Among spectators only two values were checked, water's binding among O on Ru and CO's barrier to burning among O on Rh (with 0.44 of a layer, against the measured 0.5), and the mean absolute error was 0.18 eV (20% of the mean size) in rev-vdW-DF2, 0.33 (37%) in r²SCAN+rVV10, 0.18 (21%) in optB88-vdW and 0.27 (30%) in RPBE. These are too few for a pass.", "A lower arrangement may exist. A fragment that is no step's reactant has seldom had such a start.", "Of 161 random states and tops on covered faces, a search twice as long from another seed found one lower by over 0.1 eV for 29 (18%), by 1.12 eV at most, and only a higher one for 25. It found one for 1 of the 2 that had none.", "In 14 random cases with no spin in the narrower cells, VASP's r²SCAN+rVV10 gave the saddles' heights over their two ends within 0.008 eV of this program's on average (1.0% of their mean size), and 0.04 eV at worst."], "search": "The learned potential PET-MAD relaxed 56 starts, and then 32 changes to the lowest. The starts brought the free molecule down onto the layer or into a hole in it, or took its poses from the clean face, so a lower form may lie behind a barrier. Some were set aside, as a spectator broke up (1 start). Another learned potential relaxed the lowest again. DFT relaxed 6 of the proposed structures.", "reaction": "Co(CO)4(g) → Co(CO)4*", "its_energy_eV": {"covered": {"rev-vdW-DF2": -1.98, "r²SCAN+rVV10": -2.12, "optB88-vdW": -2.04, "RPBE": 0.0, "range": "2.12 eV, 138% of their mean size (0.14 eV without RPBE)", "signs": "too near zero to tell"}, "clean": {"rev-vdW-DF2": -1.89, "r²SCAN+rVV10": -2.08, "optB88-vdW": -1.81, "RPBE": -0.58}}, "rise_from_the_clean_face_eV": {"rev-vdW-DF2": -0.09, "r²SCAN+rVV10": -0.05, "optB88-vdW": -0.23, "RPBE": 0.58, "range": "0.81 eV, 341% of their mean size (0.18 eV without RPBE)", "signs": "differ, but only by RPBE's"}, "entrance": "PET-MAD pressed the molecule through the layer onto the slab and lifted it off in several ways, and DFT relaxed only the highest point of the lowest one or two, with the height of its centre held and springs that keep its bonds from stretching far, which can raise it. A point whose layer then moved by over 0.8 Å is passed over, so the easiest way in may be lower. It lay 4.8 Å from the slab, and at -0.61 eV against the free molecule in rev-vdW-DF2. So no clear barrier over the gas was seen, but the potential may hide one further in.", "in_rev-vdW-DF2": {"bonded": "Co to 1 Si; C to 1 Co and 2 Si; O to 1 Si", "bonded_on_the_clean_face": "Co to 1 Co and 1 Si; C to 1 Co and 1 Si; O to 1 Si", "bonds_to_the_slab_Å": {"Co1–Si(s)": [2.34], "C2–Co(s)": [1.9], "C2–Si(s)": [2.24, 2.39], "O3–Si(s)": [1.78]}, "own_bonds_Å": {"Co1–C2": 1.91, "C2–O3": 1.34, "Co1–C4": 1.78, "C4–O5": 1.16, "Co1–C6": 1.77, "C6–O7": 1.16, "Co1–C8": 1.77, "C8–O9": 1.16}, "bader_charge_e": -1.48, "bader_charges_e": {"Co1": 0.48, "C2": 0.1, "O3": -1.28, "C4": 0.93, "O5": -1.14, "C6": 0.87, "O7": -1.16, "C8": 0.87, "O9": -1.16}, "work_function_eV": {"the_layer_alone": 3.5, "with_it": 4.28}, "to_the_nearest_spectators_Å": ["O3–H(l) 2.42", "O3–H(l) 2.49", "O9–H(l) 2.66"], "structure_Å": "Co1 0.00 0.00 2.33; C2 1.49 0.23 1.15; O3 2.65 -0.34 1.49; C4 0.98 -0.85 3.54; O5 1.61 -1.41 4.33; C6 -1.48 -0.92 2.61; O7 -2.42 -1.59 2.78; C8 -0.42 1.67 2.77; O9 -0.70 2.72 3.16; Si(s) -0.37 -0.36 0.04; Co(s) 1.54 0.84 -0.65; Si(s) 3.43 -0.37 -0.11; H(l) 3.65 1.85 1.67; H(l) 4.82 -0.32 2.73; H(l) -2.87 4.20 2.73"}, "run_times": ["a search for a fragment's layers with the learned potential PET-MAD (189 atoms): 5,840 s on 16 vCPUs (AMD EPYC).", "anneals by molecular dynamics, and relaxations with a learned potential, and not DFT (135 atoms): 109 s on one shared H100.", "relaxations with a learned potential, and not DFT, 2 runs (135 to 144 atoms): 1 to 3 s each on one shared H100.", "rev-vdW-DF2 relaxation of a slab in our DFT code, 11 runs (135 to 144 atoms): 63 to 474 s each on 16 vCPUs (AMD EPYC, Intel Xeon).", "rev-vdW-DF2 single point on a slab in our DFT code, with a search for lower electronic states, 5 runs (135 to 144 atoms): 66 to 601 s each on 16 vCPUs (AMD EPYC, Intel Xeon).", "a search for a fragment's poses with the learned potential PET-MAD (117 atoms): 2,709 s on 16 vCPUs (AMD EPYC).", "a search for a fragment's poses among spectators with the learned potential PET-MAD (144 atoms): 1,654 s on 16 vCPUs (Intel Xeon).", "r²SCAN+rVV10 single point on a slab in our DFT code, with a search for lower electronic states, 3 runs (135 to 144 atoms): 275 to 544 s each on 16 vCPUs (AMD EPYC, Intel Xeon).", "optB88-vdW single point on a slab in our DFT code, with a search for lower electronic states, 3 runs (135 to 144 atoms): 55 to 161 s each on 16 vCPUs (AMD EPYC, Intel Xeon).", "RPBE single point on a slab in our DFT code, with a search for lower electronic states, 3 runs (135 to 144 atoms): 52 to 67 s each on 16 vCPUs (AMD EPYC).", "rev-vdW-DF2 force constants of an adsorbate by finite differences in our DFT code, 2 runs (144 atoms): 611 to 623 s each on 16 vCPUs (AMD EPYC, Intel Xeon).", "rev-vdW-DF2 relaxation with a molecule's height held in our DFT code, with the learned potential PET-MAD choosing the steps, 2 runs (144 atoms): 2,785 to 3,446 s each on 16 vCPUs (Intel Xeon).", "rev-vdW-DF2 single point on a slab in our DFT code, with a search for lower electronic states (144 atoms): 364 s on 32 vCPUs (Intel Xeon).", "r²SCAN+rVV10 single point on a slab in our DFT code, with a search for lower electronic states (144 atoms): 470 s on 32 vCPUs (Intel Xeon).", "optB88-vdW single point on a slab in our DFT code, with a search for lower electronic states (144 atoms): 264 s on 32 vCPUs (AMD EPYC).", "RPBE single point on a slab in our DFT code, with a search for lower electronic states (144 atoms): 240 s on 32 vCPUs (AMD EPYC)."]}